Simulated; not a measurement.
{"formula": "C12H14Cl2N2Pd", "space_group": "P-1", "property": "Bader charges", "method": {"name": "r²SCAN+rVV10, with Bader's analysis of the density", "program": "our DFT code", "known_error": "In our tests on over 100 crystals, our DFT code's and VASP's mean charges of an element differed by 0.01 e in the median, and by about 0.3 e at most, in perchlorates, where our DFT code's match a calculation with all the electrons."}, "notes": ["Sites are numbered by element in the order of the structure's list, and are given only where an element's atoms differ by 0.05 e or more.", "A Bader charge is not an oxidation state: in a salt it's usually smaller, and in an alloy it also counts how the atoms share the space.", "Our own script averages the atoms' charges, and gives any maximum of the density on a bond between two like atoms of a non-metal or metalloid to those atoms.", "The remaining notes are on the crystal's structure and ground state.", "In a crystal of molecules, the gap in r²SCAN+rVV10 was typically 35 to 45% narrower than by G₀W₀ in our tests."], "values": {"mean_charges_e": {"N": -1.27, "H": 0.08, "Pd": 0.73, "C": 0.15, "Cl": -0.57}, "charges_of_unlike_sites_e": {"H1": 0.12, "H2": 0.04, "H3": 0.06, "H4": 0.1, "H5": 0.06, "H6": 0.04, "H7": 0.06, "H8": 0.11, "H9": 0.05, "H10": 0.09, "H11": 0.09, "H12": 0.08, "H13": 0.11, "H14": 0.09, "C1": 0.5, "C2": -0.02, "C3": 0.51, "C4": -0.04, "C5": -0.04, "C6": -0.02, "C7": -0.02, "C8": 0.52, "C9": 0.51, "C10": -0.01, "C11": -0.01, "C12": -0.03}, "mean_basin_volumes_Å3": {"N": 11.7, "H": 6.3, "Pd": 18.5, "C": 10.2, "Cl": 32.1}}, "structure": {"cell": {"a": 8.262, "b": 8.604, "c": 10.048, "alpha": 90.49, "beta": 94.5, "gamma": 116.5}, "sites": [["N", "2i", 0.0065, 0.4969, 0.2562], ["N", "2i", 0.2869, 0.019, 0.699], ["H", "2i", 0.0295, 0.8625, 0.3953], ["H", "2i", 0.0398, 0.3297, 0.0458], ["H", "2i", 0.0577, 0.0073, 0.8877], ["H", "2i", 0.13, 0.4576, 0.5959], ["H", "2i", 0.2382, 0.5085, -0.0032], ["H", "2i", 0.2342, 0.1863, 0.9836], ["H", "2i", 0.2487, 0.3908, 0.1401], ["H", "2i", 0.2663, 0.9933, 0.2328], ["H", "2i", 0.2483, -0.0117, 0.9622], ["H", "2i", 0.3268, 0.7923, 0.0859], ["H", "2i", 0.3504, 0.9623, 0.5169], ["H", "2i", 0.3987, 0.4117, 0.8388], ["H", "2i", 0.4442, 0.4966, 0.3677], ["H", "2i", 0.4705, 0.7288, 0.5357], ["Pd", "2i", 0.1406, 0.7621, 0.7247], ["C", "2i", 0.0269, 0.3964, 0.6643], ["C", "2i", 0.0627, 0.7823, 0.3301], ["C", "2i", 0.1323, 0.5632, 0.1677], ["C", "2i", 0.167, 0.4415, 0.0816], ["C", "2i", 0.1926, 0.8535, 0.2395], ["C", "2i", 0.2045, 0.0779, 0.9135], ["C", "2i", 0.2272, 0.7427, 0.1585], ["C", "2i", 0.2982, 0.1399, 0.7902], ["C", "2i", 0.3685, 0.0672, 0.586], ["C", "2i", 0.3934, 0.3155, 0.7661], ["C", "2i", 0.4674, 0.2396, 0.5579], ["C", "2i", 0.479, 0.3665, 0.6498], ["Cl", "2i", 0.1156, 0.219, 0.3657], ["Cl", "2i", 0.4027, 0.7481, 0.8116]], "relaxed_in": "r²SCAN+rVV10", "starting_structure": "a measured one from the Crystallography Open Database"}, "ground_state": {"method": "r²SCAN+rVV10", "program": "our DFT code", "energy_above_hull_meV_per_atom": 185, "magnetic_order": "none"}, "notes_on_the_results": {"notes": ["The remaining notes are on the crystal's structure and ground state.", "Its volume ends 8% smaller and its cell's c ends 7% shorter than in the measured structure from which it began. The calculation leaves out thermal and zero-point expansion."]}, "run_times": {"this_property": ["Our DFT code, r²SCAN+rVV10 single point with Bader charges (62 atoms, 75 k-points): 73 s on 16 vCPUs (Intel Xeon)."]}}